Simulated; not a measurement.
{"series": "Mo((CH3)3CN)2(N(CH3)2)2* → Mo((CH3)3CN)2(CH3NCH2)(N(CH3)2)* + H* on tetragonal MoSi₂(112)", "what_changes": "the layer that covers the face", "about": "These values are gathered from the members' own records, and the series may have further members that aren't given here. A pair of members is compared in the methods that have both. The methods disagree on it if two put it in opposite orders, each by more than any stated margin, and it's otherwise too close to tell if one is within that margin. Signs are counted likewise. A percentage is null where the mean size is within the margin. Agreement between methods doesn't show that they're right.", "quantities": [{"quantity": "the top above the free molecule, in eV", "methods_and_checks": ["Plane-wave PAW DFT. rev-vdW-DF2 made the structures and vibrations, from starts that learned potentials proposed, and r²SCAN+rVV10, optB88-vdW and RPBE are single points on those structures. optB88-vdW is close kin to rev-vdW-DF2, so their agreement shows little. RPBE has no dispersion, so it binds large fragments too weakly, to the slab and to each other. A star marks what is adsorbed. Energies are electronic, with no zero-point energy unless they say so. PET-MAD ran with D3 dispersion. A covered cell keeps its whole layer, and no barrier to getting through that is counted. Against 15 barriers of small molecules on Ru, Rh, Ir and NiAl, derived from measurements (three are those of functionals that match molecular beams, one of them RPBE), the mean absolute error was 0.41 eV (46% of the mean size) in rev-vdW-DF2, 0.50 (55%) in r²SCAN+rVV10, 0.35 (39%) in optB88-vdW and 0.16 (18%) in RPBE. On average rev-vdW-DF2 put the 7 from the gas 0.56 eV (77%) too low, the 5 splittings on the surface 0.29 eV (31%) too low and the 3 recombinations 0.28 eV (22%) too high. In rev-vdW-DF2, 29 differences between them of over 0.2 eV (0.87 on average) were 58% off, and 86% had the right sign. So rev-vdW-DF2 missed our pass mark (0.2 eV and 25%, with differences under 50% off and 85% right in sign). RPBE met it. Trends between faces are barely tested. No measured case had a halogen, a precursor or a large ligand, or was on Mo or a silicide. That check is of clean faces. Among spectators only two values were checked, water's binding among O on Ru and CO's barrier to burning among O on Rh (with 0.44 of a layer, against the measured 0.5), and the mean absolute error was 0.18 eV (20% of the mean size) in rev-vdW-DF2, 0.33 (37%) in r²SCAN+rVV10, 0.18 (21%) in optB88-vdW and 0.27 (30%) in RPBE. These are too few for a pass."], "members": [{"member": "none", "rev-vdW-DF2": -1.72, "r²SCAN+rVV10": -1.99, "optB88-vdW": -1.86, "RPBE": 2.05}, {"member": "(CH3)3CN*, 3 in the cell, or 1.8 a nm²", "note": "On the lowest proposed path DFT couldn't converge this step's saddle, so the barrier is only an estimate, which may be too high or too low. Its own record lists doubts.", "rev-vdW-DF2": -0.72, "r²SCAN+rVV10": -1.24, "optB88-vdW": -0.95, "RPBE": 3.46}, {"member": "N(CH3)2*, 4 in the cell, or 2.4 a nm²", "note": "Its own record lists doubts.", "rev-vdW-DF2": -0.38, "r²SCAN+rVV10": -0.78, "optB88-vdW": -0.71, "RPBE": 4.57}, {"member": "I*, 6 in the cell, or 3.6 a nm²", "note": "Its own record lists doubts.", "rev-vdW-DF2": -0.98, "r²SCAN+rVV10": -1.4, "optB88-vdW": -1.12, "RPBE": 2.88}, {"member": "CH3*, 8 in the cell, or 4.8 a nm²", "note": "Its own record lists doubts. ", "rev-vdW-DF2": 1.28, "r²SCAN+rVV10": 1.31, "optB88-vdW": 0.92, "RPBE": 3.2}, {"member": "Cl*, 8 in the cell, or 4.8 a nm²", "note": "Its own record lists doubts. ", "rev-vdW-DF2": -0.09, "r²SCAN+rVV10": -0.55, "optB88-vdW": -0.37, "RPBE": 5.65}, {"member": "H*, 8 in the cell, or 4.8 a nm²", "note": "Its own record lists doubts. ", "rev-vdW-DF2": -1.78, "r²SCAN+rVV10": -2.18, "optB88-vdW": -1.9, "RPBE": 2.29}, {"member": "Si*, 26 in the cell, or 15.7 a nm²", "note": "Its own record lists doubts. ", "r²SCAN+rVV10": -1.78, "optB88-vdW": -1.99, "RPBE": 1.1}, {"member": "Mo*, 32 in the cell, or 19.4 a nm²", "note": "On the lowest proposed path DFT couldn't converge this step's saddle, so the barrier is only an estimate, which may be too high or too low. Its own record lists doubts.", "rev-vdW-DF2": -5.79, "r²SCAN+rVV10": -6.65, "optB88-vdW": -5.69, "RPBE": -1.4}]}]}